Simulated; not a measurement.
{"material": "amorphous Si₈₅Al₁₅ oxynitride with 50% N", "nominal_atomic_percent": {"Al": 5.91, "N": 30.31, "O": 30.31, "Si": 33.46}, "how_its_cells_were_made": "The learned potential PET-MAD-S 1.6 cooled 6 melts of about 100 atoms (starting temperature 3700 to 4300 K) at 81 to 95 K/ps, with its pressure corrected to DFT's, to 45% of their starting temperature, and then to 300 K in a few ps. VASP, in r²SCAN+rVV10 without spin, then relaxed each glass's atoms and volume at 0 K. Springs kept the hot anions from pairing. So fast a quench leaves more disorder than a real glass has, and the composition may really crystallise or unmix.", "cell": "Number 2 of 6. One cell's values scatter about the glass's.", "atoms_in_the_cell": {"Al": 6, "N": 30, "O": 30, "Si": 33}, "structure": {"method": "A learned potential's quench, last relaxed in r²SCAN+rVV10 by our DFT code.", "cubic_cell_side_angstrom": 10.47, "positions_angstrom": {"Al": [[9.78, 5.87, 7.87], [1.83, 6.48, 9.18], [4.2, 7.98, 5.18], [3.51, 4.04, 4.01], [8.97, 3.03, 9.46], [6.23, 8.61, 10.28]], "N": [[2.47, 7.82, 5.96], [9.91, 9.95, 9.49], [8.45, 6.42, 3.62], [7.46, 10.05, 0.36], [6.66, 6.69, 10.29], [1.79, 5.69, 7.52], [2.92, 2.11, 4.34], [6.93, 5.0, 5.5], [3.3, 2.97, 0.38], [1.82, 3.07, 6.77], [1.39, 1.7, 1.95], [5.04, 3.2, 3.35], [10.25, 5.87, 2.09], [0.57, 9.38, 7.38], [3.94, 0.77, 2.19], [8.25, 1.37, 8.73], [9.76, 3.44, 2.87], [2.76, 8.91, 1.43], [3.71, 8.69, 3.65], [6.15, 0.29, 7.27], [7.48, 7.87, 5.83], [9.44, 1.92, 0.42], [8.55, 9.63, 6.99], [2.95, 0.14, 6.33], [7.32, 4.48, 2.01], [2.49, 4.76, 2.59], [1.06, 7.46, 3.34], [10.14, 6.93, 6.37], [3.88, 4.7, 5.78], [9.35, 3.22, 5.71]], "O": [[1.47, 10.09, 3.67], [4.38, 1.99, 6.55], [6.64, 8.32, 8.4], [5.62, 9.25, 1.67], [5.52, 6.07, 7.6], [5.57, 2.17, 9.2], [9.49, 8.81, 2.2], [0.78, 3.84, 0.57], [5.4, 4.39, 0.11], [7.58, 2.75, 4.2], [6.92, 2.9, 7.02], [5.19, 0.59, 4.58], [2.54, 5.66, 10.47], [3.81, 4.04, 8.44], [0.02, 1.43, 7.41], [5.15, 9.05, 6.18], [6.68, 1.59, 2.06], [9.24, 0.91, 3.37], [8.1, 6.07, 7.99], [5.4, 6.67, 4.89], [0.52, 1.79, 4.66], [9.99, 3.97, 8.16], [9.64, 8.98, 4.64], [2.72, 0.42, 10.18], [2.0, 8.36, 9.39], [1.31, 5.42, 4.8], [7.37, 9.78, 3.26], [7.95, 4.3, 9.94], [0.06, 7.05, 9.13], [4.53, 8.93, 9.81]], "Si": [[8.89, 4.95, 2.64], [1.58, 1.24, 3.58], [0.05, 2.67, 1.46], [3.07, 9.29, 10.3], [1.23, 5.75, 3.15], [6.85, 5.05, 0.38], [2.83, 1.45, 1.0], [4.15, 9.52, 2.28], [0.38, 8.7, 8.93], [4.44, 1.63, 3.6], [1.3, 6.53, 6.05], [4.54, 3.34, 9.71], [2.33, 4.34, 0.9], [7.67, 3.51, 5.75], [8.74, 0.51, 10.22], [6.62, 3.08, 2.8], [5.37, 5.42, 6.1], [4.8, 0.33, 6.21], [2.87, 4.39, 7.17], [2.11, 8.71, 3.04], [2.83, 1.85, 6.1], [6.82, 10.43, 1.86], [6.75, 6.66, 8.56], [6.82, 9.17, 6.93], [6.67, 1.66, 8.08], [9.83, 7.35, 2.88], [9.62, 0.14, 7.85], [8.97, 9.8, 3.42], [9.5, 2.37, 4.17], [1.96, 9.31, 6.49], [0.1, 2.96, 6.92], [9.13, 8.3, 6.06], [7.22, 6.57, 4.83]]}}, "density": {"method": "The volume that VASP's r²SCAN+rVV10 gave after the learned potential's quench.", "known_error": "It was 4% from the measured density (root mean square) in 45 oxide glasses and dense films.", "g_per_cm3": 2.88}, "thermal_conductivity": {"method": "Calculated by the harmonic theory of Allen and Feldman, in r²SCAN+rVV10 without spin, by our plane-wave PAW DFT code. That relaxed the cell's atoms again at its volume, to 0.003 eV/Å, and found its force constants by perturbation theory, at 500 eV and Γ. They were interpolated to 4×4×4 wavevectors, with the long-ranged forces of the Born charges. A mode's diffusivity sums its couplings to the others by the heat flux, and we gave that sum's delta function a Gaussian's standard deviation of 1.7 meV, which is four spacings of the lower half of the modes. The modes have Bose–Einstein statistics, and the structure is frozen at every temperature. Anharmonicity, the long free paths of sound waves, any electrons' heat and a film's interfaces are left out.", "known_error": "It usually reads low, and it failed its check on films. For about 55 bulk oxide glasses at room temperature, it gave a median 0.8 of the measured value, and 0.65 to 1.1 for eight in ten. About a quarter of those were measured as diffusivities, which we multiplied by our own heat capacities. For 19 oxide and nitride films the median was 0.8 too, but that range was 0.5 to 1.6, and it predicted the changes between one laboratory's films no better than assuming none. In–Zn and In–Ga–Zn oxides read 0.45 to 0.75, and no oxide of Hf or Zr could be checked. Other temperatures are nearly unchecked, and the cold values can be much lower still, as Si₃N₄'s was at 100 K.", "cautions": ["Some of these results are doubtful; see the notes after them."], "at_300_k_w_per_m_k": 1.28, "along_x_y_and_z_at_300_k_w_per_m_k": [1.36, 1.41, 1.08], "by_temperature_w_per_m_k": {"100 K": 0.491, "150 K": 0.779, "200 K": 0.998, "250 K": 1.16, "300 K": 1.28, "400 K": 1.45, "500 K": 1.55, "600 K": 1.62}, "notes_on_the_results": {"cautions": ["In this cell, halving or doubling the Gaussian changes the value at 100 K by 13%."]}}, "dielectric_response": {"method": "Perturbation theory in r²SCAN+rVV10 by our DFT code, on a shifted 2×2×2 mesh, with the ions' part from the harmonic modes at Γ. One soft mode can dominate that part in a cell.", "known_error": "These weren't themselves checked against measurements. In 356 oxide cells both constants were a median 2% above those of a method in VASP, whose static constant erred by about 25% against measured oxides. That one was 1.6 to 1.8 times too high for five of nine films with much La or Zr, and only 0.4 to 0.6 of the four highest measured constants, those of Nb₂O₅, SrTa₂O₆, LaLuO₃ and a bismuth borate.", "electronic_dielectric_constant": 3.25, "static_dielectric_constant": 7.11, "mean_born_charges_e": {"Al": 2.87, "N": -2.23, "O": -1.92, "Si": 3.26}}, "run_times": ["r²SCAN+rVV10 relaxation, perturbation theory with a field and Allen–Feldman sums in our DFT code (99 atoms): 353 s on 16 vCPUs (AMD EPYC)."]}